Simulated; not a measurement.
{"formula": "SrLa2Co3O9", "space_group": "C2/c", "property": "electric field gradients and quadrupole couplings", "method": {"name": "r²SCAN+U (U = 2.3 eV on Co)", "program": "dft", "known_error": "In our tests on 74 crystals, none a known magnet or with a U, 83 quadrupole couplings lay typically 10% from the measured ones, but small ones can be far off, and in four salts with nearly degenerate d orbitals Fe's Mössbauer splittings were mostly 1.6 to 3 times too large."}, "notes": ["The gradients are for atoms at rest. Vzz is the tensor's principal value of largest size. A coupling is the size of eQVzz/h, for the isotope's tabulated quadrupole moment Q (Stone, IAEA, INDC(NDS)-0833, 2021). A site's number counts its element's sites in the structure's order.", "The gradients are those of the magnetic state, whose order, uneven filling of the orbitals or slight distortion can give a site a gradient or an asymmetry that the structure's symmetry forbids. Where it makes a site's atoms differ, the largest is given. An NQR line leaves out the hyperfine field of that order, which would split it.", "The remaining notes are on the crystal's structure and ground state.", "r²SCAN+U can choose the wrong magnetic order, or give one to a crystal that really has none."], "caution": "The crystal's structure or ground state is in some doubt; see the notes after the results.", "values": {"sites": {"Sr": {"Vzz_1e21_V_per_m2": 4.08, "asymmetry": 0.35, "isotope": "87Sr", "quadrupole_coupling_size_MHz": 30.1, "highest_NQR_line_MHz": 4.96}, "La": {"Vzz_1e21_V_per_m2": 5.06, "asymmetry": 0.39, "isotope": "139La", "quadrupole_coupling_size_MHz": 25.2, "highest_NQR_line_MHz": 5.32}, "Co1": {"Vzz_1e21_V_per_m2": 12.3, "asymmetry": 0.26, "Vzz_axis": "towards a neighbouring O", "isotope": "59Co", "quadrupole_coupling_size_MHz": 125, "highest_NQR_line_MHz": 26.6}, "Co2": {"Vzz_1e21_V_per_m2": 12.0, "asymmetry": 0.06, "Vzz_axis": "towards a neighbouring O", "isotope": "59Co", "quadrupole_coupling_size_MHz": 122, "highest_NQR_line_MHz": 26.2}, "O1": {"Vzz_1e21_V_per_m2": 13.3, "asymmetry": 0.17, "isotope": "17O", "quadrupole_coupling_size_MHz": 8.25, "highest_NQR_line_MHz": 2.46}, "O2": {"Vzz_1e21_V_per_m2": 6.41, "asymmetry": 0.18, "isotope": "17O", "quadrupole_coupling_size_MHz": 3.97, "highest_NQR_line_MHz": 1.18}, "O3": {"Vzz_1e21_V_per_m2": 7.39, "asymmetry": 0.16, "isotope": "17O", "quadrupole_coupling_size_MHz": 4.57, "highest_NQR_line_MHz": 1.36}, "O4": {"Vzz_1e21_V_per_m2": 7.71, "asymmetry": 0.13, "isotope": "17O", "quadrupole_coupling_size_MHz": 4.77, "highest_NQR_line_MHz": 1.43}, "O5": {"Vzz_1e21_V_per_m2": 7.94, "asymmetry": 0.32, "isotope": "17O", "quadrupole_coupling_size_MHz": 4.92, "highest_NQR_line_MHz": 1.45}}}, "structure": {"cell": {"a": 9.725, "b": 5.435, "c": 13.311, "beta": 90.77}, "sites": [["Sr", "4e", 0, 0.0063, 0.25], ["La", "8f", 0.1679, 0.4964, 0.915], ["Co", "4a", 0, 0, 0], ["Co", "8f", 0.1634, 0.499, 0.6655], ["O", "4e", 0, 0.5389, 0.25], ["O", "8f", 0.0512, 0.2811, 0.0749], ["O", "8f", 0.1129, 0.2265, 0.5903], ["O", "8f", 0.1759, 0.0461, 0.9224], ["O", "8f", 0.2247, 0.2479, 0.2445]], "relaxed_in": "r²SCAN+U (U = 2.3 eV on Co)", "starting_structure": "a calculated one from the Materials Project"}, "ground_state": {"method": "r²SCAN+U", "program": "dft", "energy_above_hull_meV_per_atom": 22, "magnetic_order": "ferrimagnetic", "kind_of_order_is_decided_in_this_method": false}, "notes_on_the_results": {"notes": ["By Löwdin's projections, Co1's d orbitals hold 6.92 electrons, and dxy + dx²−y² − (dxz + dyz)/2 − dz² is +0.63, with z along the axis of Vzz; Co2's d orbitals hold 6.92 electrons, and dxy + dx²−y² − (dxz + dyz)/2 − dz² is +0.66, with z along the axis of Vzz. These counts move charge from anions to cations, so they compare only between sites with like neighbours, and to about 0.03 electron. A positive imbalance makes Vzz more positive, but uneven p orbitals, which aren't counted, often outweigh it.", "At Sr, La, O1, O2, O3, O4 and O5, a coarser mesh of k-points may change the gradient by up to a quarter, or by 0.04 × 10²¹ V/m² where it is small.", "The remaining notes are on the crystal's structure and ground state.", "The crystal's relaxation began in space group P-1 with 30 atoms in the primitive cell, and ended within 0.03 Å of the higher symmetry of space group C2/c.", "Started from a learned potential's guess instead, DFT relaxes the crystal into another form, with space group P-1 and 11.40 Å³ per atom, which is 11 meV per atom lower.", "Another structure of this formula, one from the Materials Project in space group P-1, lies 10 meV per atom below the crystal.", "The electrons with a U may settle in several states, and this is the lowest that a search found in this cell.", "The crystal comes out as a metal with its U, which suits insulators: a U favours moments, and an order of charges or orbitals that would open a gap can be missed."]}, "run_times": {"this_property": ["r²SCAN+U single point with electric field gradients, 2 runs (30 atoms, spin-polarised): 3.4 min (288 k-points) and 5.7 min (192 k-points) on 16 vCPUs.", "r²SCAN+U single point (30 atoms, 270 k-points, spin-polarised): 3.0 min on 16 vCPUs (AMD EPYC).", "Together these used 3.2 vCPU-hours."]}}